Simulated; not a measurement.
{"formula": "TlPuV2O8", "space_group": "C2/m", "property": "magnetic ground state among collinear orders", "method": {"name": "r²SCAN+U (U = 1 eV on Pu and 1 eV on V)", "program": "dft", "known_error": "Our tests don't give its error for the magnetic order of a compound of Np or Pu, and it can choose the wrong order, or give one to a crystal that really has none."}, "notes": ["The moments are spins alone, and a site's is that within a sphere whose radius is about 0.4 of its atom's shortest bond.", "A label such as O1 counts that element's sites, in the structure's order.", "The values with spin–orbit coupling rest on a further run, with no atom moved and the spins started along c. All the others leave it out. A small change in an actinide's spin doesn't show that the coupling matters little.", "The moments on plutonium are the spins alone, without the orbital moment, which opposes the spin and is usually as large or larger. The real moments on plutonium, and their order, may be quite different, or they may vanish."], "caution": "Some of these results are doubtful; see the notes after them.", "values": {"magnetic_order": "ferromagnetic", "kind_of_order_is_decided_in_this_method": false, "net_moment_μB_per_formula_unit": 3.0, "magnetisation_T": 0.16, "site_moments_μB": {"Pu": 2.75, "O1": -0.04}, "with_spin_orbit": {"sizes_of_spin_moments_μB": {"Pu": 2.57}, "net_spin_moment_μB_per_formula_unit": 2.85}, "without_it_on_the_same_k_points": {"sizes_of_spin_moments_μB": {"Pu": 2.75}, "net_spin_moment_μB_per_formula_unit": 3.0}, "list_of_orders": [{"order": "spins opposed in none of the Pu–Pu pairs at 5.44 Å and all at 8.04 Å", "energy_meV_per_magnetic_atom": -0.1}, {"order": "parallel spins", "energy_meV_per_magnetic_atom": 0}, {"order": "spins opposed in half of the Pu–Pu pairs at 5.44 Å and none at 8.04 Å", "energy_meV_per_magnetic_atom": 1.6}, {"order": "spins opposed in half of the Pu–Pu pairs at 5.44 Å and half at 8.04 Å", "energy_meV_per_magnetic_atom": 1.6}, {"order": "spins opposed in all of the Pu–Pu pairs at 5.44 Å and none at 8.04 Å", "energy_meV_per_magnetic_atom": 4.6}]}, "structure": {"cell": {"a": 9.169, "b": 5.872, "c": 8.04, "beta": 92.76}, "sites": [["Tl", "2a", 0, 0, 0], ["Pu", "2c", 0, 0, 0.5], ["V", "4i", 0.3679, 0, 0.7134], ["O", "4i", 0.227, 0, 0.562], ["O", "4i", 0.3073, 0, 0.8985], ["O", "8j", 0.0276, 0.252, 0.313]], "relaxed_in": "r²SCAN+U (U = 1 eV on Pu and 1 eV on V)", "starting_structure": "a calculated one from the Alexandria database"}, "ground_state": {"method": "r²SCAN+U", "program": "dft", "energy_above_hull_meV_per_atom": 67}, "notes_on_the_results": {"notes": ["By their coarse meshes of k-points, the list's energies can be several meV off.", "The magnetic order is undecided, since the lowest states are too close to rank with confidence. One of them has opposed spins and no net moment, and the values are for another.", "This is the lowest state found from eight collinear starts. The list's distances and energies, per Pu, are from rougher runs with fewer k-points, on the structure relaxed from parallel spins. With the full k-points, and relaxed only where that promised a gain, the best other state lies within 0.1 meV per Pu of it. In the rougher runs, an opposed order at +1.6 meV per Pu has a gap in r²SCAN+U that is 0.26 eV wider than parallel spins'. The list leaves out further states, from +1.6 up.", "The electrons with a U may settle in several states, and this is the lowest that a search found in this cell."]}}